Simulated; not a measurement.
{"material": "amorphous Sb₂₇Te₅₀Se₂₃", "family": "selector and phase-change alloys", "design": {"base": "Te", "second": "Sb", "second_percent": 27, "third": "Se", "third_percent": 23, "fourth": null, "fourth_percent": 0}, "nominal_atomic_percent": {"Sb": 27.0, "Se": 23.0, "Te": 50.0}, "method": "One cell of this glass, which learned potentials quenched from the melt and DFT then relaxed. One cell's values scatter about the glass's. The melts were cooled under a load, which was chosen to bring six trial glasses near their measured densities. So fast a quench leaves more disorder than a real glass has, and the composition may really crystallise or unmix. VASP then calculated the cells in r²SCAN+rVV10 at one k-point, without spin. A cell counts as relaxed if no force is over 0.15 eV/Å. A learned potential proposes how the ions follow a strain or a field, and directions in which it slides are pinned. That can leave one cell's modulus a fifth too high. The moduli are Voigt's averages, an upper bound. Neighbours are counted within 0.4 Å of the sum of their covalent radii but not across four-membered rings, and their means are over the atoms. The mean bond length averages each kind of bond's median. The formation energy is from the elements' crystals and molecules, whose runs had their own cutoff and k-meshes, with no correction. The electrons' responses are plain r²SCAN's. The spectrum is of independent electrons on a finer mesh, with the empty bands raised by HSE06's shift. Tauc's line is fitted where α is 100,000 to 400,000 per cm. The index is at 1550 nm, from that spectrum alone. The index leaves out the defects' absorption, below the Tauc gap or under 0.25 eV in r²SCAN. A nearly gapless cell's index can be a fifth from the others'.", "check_against_measurements": {"summary": "Against measurements on chalcogenide films and glasses, this method's mean error, and its root-mean-square error in a change, were: density 3% low and 4% (32 cases, and 1 with no value); Young's modulus 14% low and 20% (32 cases); index 7% high and 11% (18 cases); dielectric constant κ 4% high and 24% (8 cases, and 2 with no value); Tauc gap 22% low and 29% (27 cases). Over amorphous materials of all sorts, they were 1% high and 2% for 50 bond lengths, and 1% high and 13% for 53 coordination numbers. Between like materials the Tauc gap did no better than predicting no change. There were too few cases to judge dielectric constant κ. No formation energy or thermal conductivity was compared.", "properties": {"density": {"bar": "met", "least_change_taken_as_resolved": "10%"}, "Young's modulus": {"bar": "missed, with an error in a change of 20%, against a bar of 13% and 44% for predicting no change", "least_change_taken_as_resolved": "22%"}, "refractive index": {"bar": "missed, with an error in a change of 11%, against a bar of 3.5% and 22% for predicting no change", "least_change_taken_as_resolved": "13%"}, "mean bond length": {"bar": "missed, with an error in a change of 2.7% among films, against a bar of 2% and 22% for predicting no change", "least_change_taken_as_resolved": "4%"}, "mean coordination number": {"bar": "missed, with an error in a change of 13% (15% among films), against a bar of 10% and 69% for predicting no change", "least_change_taken_as_resolved": "17%"}}, "failed": {"Tauc gap, between like materials": "an error in a change of 29%, against a bar of 9% and 24% for predicting no change"}}, "atoms_in_the_cell": {"Sb": 28, "Se": 23, "Te": 51}, "density_g_per_cm3": 5.757, "youngs_modulus_gpa": 23.895, "mean_coordination": 2.529, "mean_bond_length_angstrom": 2.813, "formation_energy_ev_per_atom": -0.029, "bulk_modulus_gpa": 19.114, "shear_modulus_gpa": 9.25, "failures": [], "structure_from_the_learned_potential": {"cubic_cell_side_angstrom": 14.947, "positions_angstrom": {"Sb": [[7.882, 10.913, 8.458], [2.492, 5.771, 11.728], [8.846, 8.771, 14.632], [12.703, 8.717, 2.404], [7.329, 7.005, 11.585], [2.002, 7.092, 8.077], [9.422, 14.595, 13.939], [1.571, 10.196, 11.177], [5.281, 7.798, 5.941], [3.145, 13.842, 12.923], [0.004, 13.388, 9.358], [10.299, 2.669, 7.344], [13.261, 0.036, 6.125], [7.574, 11.691, 12.129], [9.315, 7.298, 7.92], [10.388, 5.555, 2.026], [13.821, 4.64, 14.645], [12.842, 4.499, 4.999], [13.54, 5.963, 10.618], [1.647, 8.281, 4.204], [1.307, 8.755, 0.238], [12.053, 12.085, 11.509], [5.831, 2.669, 13.048], [3.496, 0.685, 1.432], [2.699, 4.498, 5.166], [4.258, 13.564, 7.588], [13.661, 1.058, 12.446], [11.262, 12.265, 1.422]], "Se": [[0.39, 13.533, 6.597], [0.143, 6.857, 12.517], [12.872, 11.794, 9.063], [1.473, 4.804, 9.47], [5.512, 14.321, 14.06], [10.895, 2.703, 4.811], [6.587, 9.715, 13.548], [8.306, 5.945, 5.909], [0.293, 7.05, 1.965], [0.581, 6.165, 5.803], [8.4, 6.284, 13.82], [9.994, 11.989, 14.098], [1.996, 13.859, 0.358], [9.457, 10.478, 10.856], [11.289, 6.897, 4.077], [6.994, 8.39, 8.546], [6.137, 11.382, 6.355], [9.799, 14.444, 11.317], [12.731, 0.375, 9.112], [2.093, 11.643, 9.121], [3.151, 9.279, 6.408], [5.833, 11.287, 10.128], [10.313, 10.119, 2.474]], "Te": [[9.344, 14.149, 5.665], [1.912, 0.734, 3.815], [5.382, 13.988, 2.97], [12.901, 8.359, 6.759], [4.116, 1.843, 9.881], [12.018, 0.409, 14.682], [7.367, 7.65, 1.815], [12.276, 3.462, 1.822], [13.818, 10.913, 0.483], [3.762, 7.396, 14.412], [11.749, 5.097, 7.633], [5.879, 12.191, 0.785], [14.204, 2.455, 9.08], [11.705, 7.177, 0.124], [8.798, 1.806, 10.675], [11.34, 7.722, 11.296], [6.15, 9.822, 2.967], [3.312, 12.948, 4.589], [3.409, 10.965, 13.165], [14.704, 13.185, 12.437], [5.599, 4.006, 0.58], [4.788, 2.185, 4.416], [8.278, 14.181, 8.297], [2.501, 2.165, 12.287], [5.588, 4.783, 11.118], [6.207, 0.498, 6.621], [11.667, 12.426, 5.286], [7.605, 3.786, 7.099], [0.331, 2.07, 14.566], [9.32, 5.506, 10.165], [3.534, 8.182, 10.439], [4.531, 5.596, 7.54], [13.056, 9.674, 12.582], [2.612, 10.331, 2.196], [14.432, 8.503, 9.06], [10.52, 10.026, 6.567], [3.0, 4.903, 0.448], [14.804, 2.635, 6.313], [9.863, 14.878, 2.361], [0.261, 12.14, 2.781], [12.228, 3.883, 12.459], [14.228, 10.324, 4.881], [0.997, 3.361, 3.054], [7.927, 11.481, 4.552], [5.303, 14.151, 10.287], [13.257, 14.469, 3.272], [7.58, 1.37, 1.629], [8.717, 2.875, 13.239], [2.272, 0.618, 8.092], [4.023, 6.475, 3.594], [7.515, 2.857, 4.063]]}}, "structure_relaxed_by_dft": {"cubic_cell_side_angstrom": 15.014, "positions_angstrom": {"Sb": [[7.869, 10.982, 8.345], [2.523, 5.979, 11.913], [8.943, 8.903, 14.598], [12.732, 8.682, 2.547], [7.239, 7.023, 11.566], [2.227, 7.181, 8.117], [9.47, 14.689, 13.846], [1.196, 10.478, 11.404], [5.491, 7.818, 5.963], [2.92, 13.88, 12.98], [14.984, 13.423, 9.389], [10.405, 2.605, 7.399], [13.34, 0.28, 6.204], [7.697, 11.821, 12.044], [9.353, 7.293, 7.928], [10.293, 5.501, 1.902], [13.946, 4.732, 14.833], [12.698, 4.746, 4.949], [13.867, 6.004, 10.49], [1.724, 8.303, 4.325], [1.258, 8.803, 0.302], [11.922, 12.046, 11.47], [5.98, 2.705, 13.164], [3.418, 0.722, 1.418], [2.869, 4.513, 5.155], [4.269, 13.453, 7.788], [13.501, 1.23, 12.701], [11.26, 12.301, 1.487]], "Se": [[0.32, 13.688, 6.666], [0.074, 6.927, 12.61], [12.846, 11.897, 9.038], [1.572, 4.977, 9.537], [5.405, 14.342, 14.076], [11.0, 2.747, 4.844], [6.71, 9.915, 13.522], [8.295, 5.83, 5.962], [0.337, 7.136, 2.136], [0.8, 6.229, 5.881], [8.532, 6.399, 13.745], [10.048, 12.084, 14.176], [1.91, 13.915, 0.405], [9.573, 10.533, 10.801], [10.981, 6.774, 4.07], [7.033, 8.44, 8.607], [6.23, 11.455, 6.222], [10.353, 14.812, 11.358], [13.034, 0.633, 9.31], [1.916, 11.581, 9.134], [3.356, 9.269, 6.581], [5.849, 11.305, 10.191], [10.309, 10.069, 2.376]], "Te": [[9.335, 14.356, 5.451], [1.838, 0.849, 3.79], [5.269, 14.092, 2.99], [12.85, 8.414, 6.868], [4.046, 1.768, 9.954], [11.943, 0.403, 14.927], [7.334, 7.667, 1.545], [12.355, 3.527, 1.915], [13.889, 10.87, 0.812], [3.738, 7.431, 14.434], [11.776, 5.055, 7.736], [5.856, 12.404, 0.729], [14.699, 2.486, 9.103], [11.777, 7.21, 0.162], [8.589, 1.54, 10.551], [11.554, 7.744, 11.093], [6.287, 9.695, 3.08], [3.115, 13.027, 4.593], [3.363, 10.948, 13.118], [14.828, 12.965, 12.438], [5.759, 4.01, 0.664], [4.846, 2.131, 4.507], [8.446, 14.205, 8.355], [2.358, 2.038, 12.257], [5.485, 4.766, 11.254], [6.325, 0.362, 6.863], [11.731, 12.664, 5.057], [7.648, 3.663, 7.125], [0.292, 2.134, 14.739], [9.189, 5.514, 10.136], [3.438, 8.356, 10.545], [4.647, 5.638, 7.624], [12.952, 9.66, 12.628], [2.769, 10.355, 2.154], [14.627, 8.483, 8.995], [10.275, 10.118, 6.311], [3.146, 4.912, 0.472], [14.913, 2.783, 6.244], [9.726, 14.849, 2.462], [0.573, 12.064, 2.962], [12.321, 3.893, 12.612], [14.351, 10.255, 5.07], [1.021, 3.502, 3.094], [8.216, 11.269, 4.539], [5.172, 14.071, 10.408], [13.438, 14.536, 3.486], [7.467, 1.283, 1.615], [8.803, 2.955, 13.036], [2.276, 0.507, 8.095], [4.181, 6.547, 3.621], [7.559, 2.736, 4.155]]}}, "run_times": ["melt and quench on a learned NEP in LAMMPS, and an anneal on PET-MAD-S 1.6, 6 runs (96 to 102 atoms): 891 to 1,245 s each on 4 vCPUs (AMD EPYC).", "r²SCAN+rVV10 relaxation in VASP, 6 runs (96 to 102 atoms): 844 to 2,745 s each on 16 vCPUs (AMD EPYC, Intel Xeon).", "a step, with no result, 4 runs: 112 to 13,425 s each on 16 vCPUs (AMD EPYC).", "r²SCAN+rVV10 elastic constants in VASP, 6 runs (96 to 102 atoms): 1,264 to 1,963 s each on 16 vCPUs (AMD EPYC, Intel Xeon).", "HSE06 levels in VASP, 4 runs (96 to 102 atoms): 188 to 273 s each on 16 vCPUs (AMD EPYC).", "r²SCAN optical spectrum in VASP, 4 runs (96 to 102 atoms): 709 to 1,176 s each on 16 vCPUs (AMD EPYC)."]}